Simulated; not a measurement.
{"formula": "Na2BaTiO4", "space_group": "I-42m", "property": "effective masses", "method": {"name": "r²SCAN without spin–orbit coupling or phonons, as the bare bands' conductivity masses, averaged over each edge's carriers at 300 K", "program": "The DFT code and BoltzTraP2 26.3.1", "known_error": "We have no test on bands as narrow as its holes', whose masses depend strongly on the functional, and whose real carriers often hop as small polarons, while in our tests the electrons' masses of 12 semiconductors were 8% off HSE06's."}, "notes": ["A carrier's mass is the harmonic mean over directions.", "The distance to the next band is the least at one k-point, among the states within 0.1 eV of the edge.", "Coordinates of k are in the reciprocal axes of the conventional cell.", "The remaining notes are on the crystal's structure and ground state.", "In a wide-gap oxide of Ti, V, Nb, Ta, Mo or W, the gap in r²SCAN is typically 0 to 15% below the measured edge of absorption, by our tests."], "structure": {"cell": {"a": 5.813, "c": 7.174}, "sites": [["Na", "4d", 0, 0.5, 0.25], ["Ba", "2a", 0, 0, 0], ["Ti", "2b", 0, 0, 0.5], ["O", "8i", 0.1833, 0.1833, 0.3559]], "relaxed_in": "r²SCAN", "starting_structure": "a calculated one from the Alexandria database"}, "values": {"electron_mass_mₑ": 0.71, "electron_masses_by_direction_mₑ": {"in the ab plane": 0.64, "along c": 0.87}, "electron_density_of_states_mass_mₑ": 0.7, "effective_density_of_conduction_states_at_300_K_per_cm3": 1.5e+19, "conduction_bottom_at": "Γ", "distance_to_the_next_conduction_band_eV": 0.73, "hole_mass_mₑ": 4.4, "hole_masses_by_direction_mₑ": {"in the ab plane": 5.0, "along c": 3.5}, "hole_density_of_states_mass_mₑ": 4.6, "effective_density_of_valence_states_at_300_K_per_cm3": 2.5e+20, "valence_top_at": "zone-boundary point k = (0, 0, 1)", "distance_to_the_next_valence_band_eV": 0.13}, "ground_state": {"method": "r²SCAN", "program": "dft", "energy_above_hull_meV_per_atom": 7, "magnetic_order": "none"}, "run_times": {"this_property": ["r²SCAN single point with band energies, 3 runs (8 atoms, 72 k-points): from 8 s (bands at 1 k-point) to 15 s (bands at 99 k-points) on 4 vCPUs, summing to 33 s.", "r²SCAN single point with band energies, 3 runs (8 atoms, 72 k-points): from 7 s to 14 s (both of those: bands at 320 k-points) on 16 vCPUs (AMD EPYC), summing to 33 s.", "BoltzTraP2, band interpolation and Boltzmann transport (8 atoms, 5 bands, 372 irreducible k-points): 7 s on 4 vCPUs (Intel Xeon).", "Together these used 11 vCPU-minutes."]}}